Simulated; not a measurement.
{"formula": "EuMnO3", "space_group": "Pnma", "property": "the elastic constants, and the bulk, shear and Young's moduli", "method": {"name": "small strains, starting from the crystal as relaxed in BEEF-vdW", "program": "VASP 6.6.1", "run_in": "BEEF-vdW", "as_run": ["VASP strained the relaxed crystal, in BEEF-vdW."], "in_general": "The cell is strained slightly along each independent direction, its atoms are relaxed, and the elastic constants are read from the stresses, in the ground state's own method and magnetic order. The moduli are Hill's means for a dense polycrystal at 0 K. They say how a perfect crystal gives at first, and nothing of when it yields or breaks. Our DFT code, VASP or ABINIT gives the forces and stresses, and our own scripts fit the constants to them. Outside our DFT code they also relax the atoms, and they correct VASP's stress for its cutoff.", "caveats": ["The ground state's runs didn't search the filling of the open d or f shell, so a state of lower energy, perhaps with a gap, may have been missed."]}, "notes": ["VASP strained the relaxed crystal, in BEEF-vdW."], "values": {"bulk_modulus_in_GPa": null, "shear_modulus_in_GPa": null, "Young's_modulus_in_GPa": null}, "structure": {"cell": {"a": 5.482, "b": 7.749, "c": 5.468}, "sites": [["Eu", "4c", 0.0311, 0.25, 0.4951], ["Mn", "4a", 0, 0, 0], ["O", "4c", 0.4906, 0.25, 0.5609], ["O", "8d", 0.2165, 0.532, 0.7168]], "relaxed_in": "BEEF-vdW", "starting_structure": "a measured one from the Crystallography Open Database"}, "notes_on_the_results": {"notes": ["Stiffness: no result. A strained cell's calculation didn't finish."]}, "run_times": {"this_calculation": ["The learned potential PET-OMat, finite-difference Hessian to precondition DFT's relaxation (20 atoms): 14 s on 4 vCPUs (AMD EPYC).", "VASP, BEEF-vdW relaxation in a fixed cell for the elastic constants, unfinished (20 atoms, 968 k-points, spin-polarised): 5.0 h on 32 vCPUs (Intel Xeon).", "Together these used 160 vCPU-hours."]}}